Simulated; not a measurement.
{"formula": "Y3RhIr2ZnIn2", "space_group": "Amm2", "property": "Bader charges", "method": {"name": "r²SCAN, with Bader's analysis of the density", "program": "our DFT code", "known_error": "In our tests on over 100 crystals, our DFT code's and VASP's mean charges of an element differed by 0.01 e in the median, and by about 0.3 e at most, in perchlorates, where our DFT code's match a calculation with all the electrons."}, "notes": ["A Bader charge is not an oxidation state: in a salt it's usually smaller, and in an alloy it also counts how the atoms share the space.", "Our own script averages the atoms' charges, and gives any maximum of the density on a bond between two like atoms of a non-metal or metalloid to those atoms.", "Electrons between the atoms, as in an electride, count as an atom's unless the density has a maximum there.", "The values leave out spin–orbit coupling."], "structure": {"cell": {"a": 3.882, "b": 12.789, "c": 7.395}, "sites": [["Y", "2a", 0, 0, 0], ["Y", "4d", 0, 0.2005, 0.3712], ["Rh", "2a", 0, 0, 0.5623], ["Ir", "4e", 0.5, 0.1654, 0.0792], ["Zn", "2b", 0.5, 0, 0.3196], ["In", "4e", 0.5, 0.1248, 0.7044]], "relaxed_in": "r²SCAN", "starting_structure": "a calculated one from the Open Quantum Materials Database"}, "values": {"mean_charges_e": {"Y": 1.7, "Rh": -1.32, "Ir": -1.93, "Zn": -0.06, "In": 0.07}, "mean_basin_volumes_Å3": {"Y": 15.0, "Rh": 22.8, "Ir": 28.6, "Zn": 16.5, "In": 21.0}}, "ground_state": {"method": "r²SCAN", "program": "our DFT code", "energy_above_hull_meV_per_atom": 19, "magnetic_order": "none"}, "run_times": {"this_property": ["Our DFT code, r²SCAN single point with Bader charges (9 atoms, 480 k-points): 47 s on 4 vCPUs (AMD EPYC)."]}}